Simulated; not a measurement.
{"formula": "CaAu2Sn", "space_group": "P6_3/mmc", "property": "band gap", "method": {"name": "HSE06, without phonons or spin–orbit coupling", "program": "dft", "known_error": "In our tests HSE06 closed several narrow gaps, of up to 0.3 eV, and an optical one of 0.75 eV. A zero can also be false where the real crystal has a lower symmetry."}, "caution": "The crystal's structure or ground state is in some doubt; see the notes after the results.", "values": {"band_gap_eV": 0.0, "band_gap_with_spin_orbit_eV": null}, "structure": {"cell": {"a": 4.731, "c": 9.275}, "sites": [["Ca", "2c", "1/3", "2/3", 0.25], ["Au", "4f", "1/3", "2/3", 0.594], ["Sn", "2a", 0, 0, 0]], "relaxed_in": "r²SCAN", "starting_structure": "a calculated one from the Alexandria database"}, "ground_state": {"method": "r²SCAN", "program": "dft", "energy_above_hull_meV_per_atom": 20, "band_gap_eV": 0.0, "band_gap_with_spin_orbit_eV": 0.0, "magnetic_order": "none"}, "notes_on_the_results": {"notes": ["HSE06 with spin–orbit coupling wasn't run, since so plain a metal would have no gap with it either.", "The remaining notes are on the crystal's structure and ground state.", "Learned potentials relaxed some other structures of this formula and put them higher, and DFT didn't calculate them, so one may still be lower."]}, "run_times": {"this_property": ["HSE06 single point with band energies (8 atoms, 108 k-points, bands at 6 k-points): 35 s on 16 vCPUs (AMD EPYC)."]}}